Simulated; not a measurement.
{"formula": "SrGa2S4", "space_group": "Cccm", "property": "infrared spectrum", "method": {"name": "r²SCAN, from the harmonic vibrations at Γ and the Born charges", "program": "dft", "known_error": "In our tests of r²SCAN on 200 measured infrared and Raman lines of 41 crystals, half of the frequencies were within 1.6% and nine in ten within 7%, soft ones worst, but no intensity was compared with a measurement."}, "notes": ["By symmetry, the optical modes are 5Ag + 6B1g + 5B2g + 5B3g, seen in Raman spectra alone; 3B1u + 6B2u + 6B3u, seen in infrared spectra alone; and 3Au, seen in neither.", "Only a few kinds of bond are examined in naming a mode's motion, so it may also stretch others.", "The lines are at their harmonic, transverse frequencies. Stability away from Γ wasn't calculated. Intensities are areas, averaged over directions and for a mole of the formula as it's written. A relative one has the largest as 100, and is null where symmetry forbids the line. Brackets give the direction of the field that is absorbed. Only the main shares of the kinetic energy are given.", "The remaining notes are on the crystal's structure and ground state.", "A real form can lie above another if it is made at high pressure or temperature. DFT can also misrank two forms, as r²SCAN puts rutile above anatase, and hcp Co above bcc.", "The gap in r²SCAN is typically 20 to 30% too narrow, by our tests."], "caution": "The crystal's structure or ground state is in some doubt; see the notes after the results.", "values": {"infrared_active_lines": 15, "strongest_line_cm-1": 282, "its_intensity_km_per_mol": 751, "total_intensity_km_per_mol": 2169, "highest_polar_longitudinal_frequency_cm-1": 387, "lines": [{"frequency_cm-1": 61, "symmetry": "B3g", "relative_intensity": null, "raman_active": true, "kinetic_energy": "Sr 92%"}, {"frequency_cm-1": 63, "symmetry": "B3u (∥ a)", "relative_intensity": 0, "raman_active": false, "kinetic_energy": "Ga 56%, S 44%"}, {"frequency_cm-1": 65, "symmetry": "B2u (∥ b)", "relative_intensity": 0, "raman_active": false, "kinetic_energy": "Ga 59%, S 41%"}, {"frequency_cm-1": 79, "symmetry": "B2g", "relative_intensity": null, "raman_active": true, "kinetic_energy": "Sr 74%, S 20%"}, {"frequency_cm-1": 84, "symmetry": "B3u (∥ a)", "relative_intensity": 3, "raman_active": false, "kinetic_energy": "Sr 72%, Ga 16%"}, {"frequency_cm-1": 87, "symmetry": "Au", "relative_intensity": null, "raman_active": false, "kinetic_energy": "Ga 66%, S 34%"}, {"frequency_cm-1": 101, "symmetry": "B3g", "relative_intensity": null, "raman_active": true, "kinetic_energy": "Ga 69%, S 31%"}, {"frequency_cm-1": 110, "symmetry": "B2u (∥ b)", "relative_intensity": 10, "raman_active": false, "kinetic_energy": "Sr 71%, Ga 19%"}, {"frequency_cm-1": 113, "symmetry": "B2g", "relative_intensity": null, "raman_active": true, "kinetic_energy": "Ga 67%, S 20%"}, {"frequency_cm-1": 115, "symmetry": "B1u (∥ c)", "relative_intensity": 8, "raman_active": false, "kinetic_energy": "Sr 67%, Ga 21%"}, {"frequency_cm-1": 116, "symmetry": "B1g", "relative_intensity": null, "raman_active": true, "kinetic_energy": "Ga 83%, S 17%"}, {"frequency_cm-1": 119, "symmetry": "Ag", "relative_intensity": null, "raman_active": true, "kinetic_energy": "Ga 84%, S 16%"}, {"frequency_cm-1": 135, "symmetry": "B1g", "relative_intensity": null, "raman_active": true, "kinetic_energy": "Sr 97%"}, {"frequency_cm-1": 149, "symmetry": "B2g", "relative_intensity": null, "raman_active": true, "kinetic_energy": "S 87%"}, {"frequency_cm-1": 158, "symmetry": "B3g", "relative_intensity": null, "raman_active": true, "kinetic_energy": "S 86%"}, {"frequency_cm-1": 180, "symmetry": "B3g", "relative_intensity": null, "raman_active": true, "kinetic_energy": "S 96%"}, {"frequency_cm-1": 192, "symmetry": "B2g", "relative_intensity": null, "raman_active": true, "kinetic_energy": "S 90%"}, {"frequency_cm-1": 199, "symmetry": "B3u (∥ a)", "relative_intensity": 2, "raman_active": false, "kinetic_energy": "S 86%"}, {"frequency_cm-1": 200, "symmetry": "B2u (∥ b)", "relative_intensity": 20, "raman_active": false, "kinetic_energy": "S 86%"}, {"frequency_cm-1": 204, "symmetry": "Au", "relative_intensity": null, "raman_active": false, "kinetic_energy": "S 99%"}, {"frequency_cm-1": 208, "symmetry": "B1u (∥ c)", "relative_intensity": 23, "raman_active": false, "kinetic_energy": "S 85%"}, {"frequency_cm-1": 218, "symmetry": "Ag", "relative_intensity": null, "raman_active": true, "kinetic_energy": "Ga 72%, S 28%"}, {"frequency_cm-1": 222, "symmetry": "B1g", "relative_intensity": null, "raman_active": true, "kinetic_energy": "Ga 68%, S 31%"}, {"frequency_cm-1": 282, "symmetry": "B3u (∥ a)", "relative_intensity": 100, "raman_active": false, "kinetic_energy": "S 59%, Ga 41%", "motion": "stretches Ga–S"}, {"frequency_cm-1": 285, "symmetry": "B2u (∥ b)", "relative_intensity": 7, "raman_active": false, "kinetic_energy": "S 66%, Ga 34%", "motion": "stretches Ga–S"}, {"frequency_cm-1": 290, "symmetry": "B3g", "relative_intensity": null, "raman_active": true, "kinetic_energy": "S 78%, Ga 22%", "motion": "stretches Ga–S"}, {"frequency_cm-1": 299, "symmetry": "B3u (∥ a)", "relative_intensity": 4, "raman_active": false, "kinetic_energy": "S 98%", "motion": "stretches Ga–S"}, {"frequency_cm-1": 299, "symmetry": "Ag", "relative_intensity": null, "raman_active": true, "kinetic_energy": "S 84%, Ga 16%", "motion": "stretches Ga–S"}, {"frequency_cm-1": 299, "symmetry": "B1g", "relative_intensity": null, "raman_active": true, "kinetic_energy": "S 83%, Ga 16%", "motion": "stretches Ga–S"}, {"frequency_cm-1": 305, "symmetry": "B2g", "relative_intensity": null, "raman_active": true, "kinetic_energy": "S 83%, Ga 17%", "motion": "stretches Ga–S"}, {"frequency_cm-1": 309, "symmetry": "B2u (∥ b)", "relative_intensity": 2, "raman_active": false, "kinetic_energy": "S 95%", "motion": "stretches Ga–S"}, {"frequency_cm-1": 340, "symmetry": "B1u (∥ c)", "relative_intensity": 45, "raman_active": false, "kinetic_energy": "S 68%, Ga 32%", "motion": "stretches Ga–S"}, {"frequency_cm-1": 345, "symmetry": "B3u (∥ a)", "relative_intensity": 27, "raman_active": false, "kinetic_energy": "S 66%, Ga 34%", "motion": "stretches Ga–S"}, {"frequency_cm-1": 347, "symmetry": "B2u (∥ b)", "relative_intensity": 39, "raman_active": false, "kinetic_energy": "S 66%, Ga 34%", "motion": "stretches Ga–S"}, {"frequency_cm-1": 356, "symmetry": "Ag", "relative_intensity": null, "raman_active": true, "kinetic_energy": "S 99%", "motion": "stretches Ga–S"}, {"frequency_cm-1": 357, "symmetry": "B1g", "relative_intensity": null, "raman_active": true, "kinetic_energy": "S 98%", "motion": "stretches Ga–S"}, {"frequency_cm-1": 378, "symmetry": "Au", "relative_intensity": null, "raman_active": false, "kinetic_energy": "S 67%, Ga 33%", "motion": "stretches Ga–S"}, {"frequency_cm-1": 401, "symmetry": "B1g", "relative_intensity": null, "raman_active": true, "kinetic_energy": "S 70%, Ga 30%", "motion": "stretches Ga–S"}, {"frequency_cm-1": 406, "symmetry": "Ag", "relative_intensity": null, "raman_active": true, "kinetic_energy": "S 73%, Ga 27%", "motion": "stretches Ga–S"}]}, "structure": {"cell": {"a": 6.023, "b": 10.508, "c": 10.562}, "sites": [["Sr", "4a", 0, 0, 0.25], ["Ga", "8l", 0.0012, 0.2629, 0], ["S", "8k", 0.25, 0.25, 0.1636], ["S", "8l", 0.2318, 0.9133, 0]], "relaxed_in": "r²SCAN", "starting_structure": "a calculated one from the Materials Project"}, "ground_state": {"method": "r²SCAN", "program": "dft", "energy_above_hull_meV_per_atom": 14, "magnetic_order": "none"}, "notes_on_the_results": {"notes": ["The Born charges, as means over directions and each element's atoms, are 2.56 for Sr, 2.51 for Ga and −1.90 for S. A line's dipole needn't follow from the mean Born charges, since their principal values run from 1.96 to 2.89 for Sr, from 1.98 to 3.54 for Ga and from −2.36 to −1.34 for S.", "The remaining notes are on the crystal's structure and ground state.", "The crystal lies 14 meV per atom above another structure of this formula, one from the Materials Project in space group Fddd."]}, "run_times": {"this_property": ["r²SCAN DFPT Γ-point phonons, permittivity and Born charges with their ground state (14 atoms, 32 k-points, further k-points of its own for the field's response): 40 s on 16 vCPUs (AMD EPYC)."]}}